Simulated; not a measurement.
{"step": "CCCHO* → HCO* + C2*", "face": "Mo(110)", "about": "Part of a network of reactions for the thermal atomic layer deposition of Mo on itself. The slab was cut from the crystal at rev-vdW-DF2's lattice (a = 3.149 Å), and is 6.7 Å thick, with its lowest 50% of atoms held. In rev-vdW-DF2's tests of this slab with Cl, CO and an adatom, a finer k-mesh than the energies' moved an energy of adsorption by up to 0.03 eV (1.5%), a wider cell (where the site was the same) by 0.02 eV (0.8%), and more held layers by 0.02 eV (0.9%), where the percentages are of those energies' mean size. ", "method": "Plane-wave PAW DFT in our DFT code. rev-vdW-DF2 made the structures and vibrations, from starts that learned potentials proposed, and r²SCAN+rVV10, optB88-vdW and RPBE are single points on those structures. optB88-vdW is close kin to rev-vdW-DF2, so their agreement shows little, and RPBE has no dispersion, so it binds large fragments too weakly. A star marks what is adsorbed. Each fragment is alone in its cell on a clean face, where a film that grows is crowded and rough. Energies are electronic, with no zero-point energy unless they say so. The slab is Mo64, with its lowest 32 atoms held, in a cell of 1.12 nm² by 22.5 Å, with a dipole correction. Its k-mesh is 2×2 shifted for structures and 3×3 for energies, which are extrapolated from a Gaussian smearing of 0.2 eV. Each energy had a search for lower electronic states. rev-vdW-DF2's also tested for a magnet, and the other methods have spin only where it found one. Wavenumbers are with the slab held still, so by the reduced mass the stretch of a bond to one of its atoms is too low, by up to about half where that atom is much the lighter. Reactants and products are each at their lowest found, and apart, from runs that aren't among those timed here. Atoms count as bonded within 1.22 times the sum of their covalent radii plus 0.1 Å, and hollows of different stacking aren't told apart.", "search": "The learned potential PET-MAD began 18 scans and 40 guesses with the bonds half made, and refined the lowest, which it also tried at 24 other places. Another learned potential climbed from 32 copies of the lowest tops. DFT tried 2 of the lowest paths, and a lower one may exist. Moves between sites and conformers are taken to be faster than the step. One calculator jumped between all these structures, which is the likely cause of any warning on its trajectory's energy.", "known_errors": ["Against 15 barriers of small molecules on Ru, Rh, Ir and NiAl, derived from measurements (three are those of functionals that match molecular beams, one of them RPBE), the mean absolute error was 0.41 eV (46% of the mean size) in rev-vdW-DF2, 0.50 (55%) in r²SCAN+rVV10, 0.35 (39%) in optB88-vdW and 0.16 (18%) in RPBE. On average rev-vdW-DF2 put the 7 from the gas 0.56 eV (77%) too low, the 5 splittings on the surface 0.29 eV (31%) too low and the 3 recombinations 0.28 eV (22%) too high. In rev-vdW-DF2, 29 differences between them of over 0.2 eV (0.87 on average) were 58% off, and 86% had the right sign. So rev-vdW-DF2 missed our pass mark (0.2 eV and 25%, with differences under 50% off and 85% right in sign). RPBE met it. Trends between faces are barely tested. No measured case had a halogen, a precursor or a large ligand, or was on Mo or a silicide.", "A random 162 steps were searched again on PET-MAD alone, about three times as hard and from another seed. In rev-vdW-DF2 its top was over 0.1 eV lower (about 14% of a typical barrier) in 24, and that much higher in 11. Only 10 of the lower ones were converged saddles that lead to the products, and those were at most 0.5 eV lower.", "As a test of the program alone, VASP made r²SCAN+rVV10 single points on the same structures for 1099 steps of smaller fragments without spin. Its barriers differed from our DFT code's by a mean 0.004 eV (0.6% of their mean size), and by at most 0.03."], "outcome": "The top is a saddle that was converged on DFT's forces, with a negative curvature along its mode. DFT relaxations from its two sides gave the structures before and after it. Those could stop at 0.05 eV/Å, so either may be a shelf and no true minimum.", "top_above_the_reactants_eV": {"rev-vdW-DF2": 0.86, "r²SCAN+rVV10": 0.83, "optB88-vdW": 0.89, "RPBE": 0.94, "range": "0.11 eV, 12% of their mean size (0.06 eV without RPBE)"}, "reaction_energy_eV": {"rev-vdW-DF2": -0.46, "r²SCAN+rVV10": -0.54, "optB88-vdW": -0.47, "RPBE": -0.44, "range": "0.10 eV, 21% of their mean size (0.08 eV without RPBE)", "signs": "agree"}, "rates": {"about": "By transition-state theory, at kT/h over the highest in free energy of the top and the two sides, with no tunnelling, diffusion or count of equivalent paths. Where two fragments meet, a constant is per site, and is to be multiplied by both coverages. The adsorbate's atoms vibrate harmonically on a rigid slab, with imaginary modes and those under 50 cm⁻¹ raised to that, which understates the entropy of what is loosely bound.", "°C": [200, 300, 400], "forward": {"rev-vdW-DF2_zero_point_change_to_the_top_eV": -0.1, "rev-vdW-DF2_prefactor_over_the_top_at_300_°C_per_s": "2.2e+13", "log10_rate_constant_per_s": {"rev-vdW-DF2": [5.1, 6.6, 7.7], "r²SCAN+rVV10": [5.5, 6.9, 7.9], "optB88-vdW": [4.9, 6.4, 7.5], "RPBE": [4.3, 6.0, 7.1], "range": [1.2, 0.9, 0.8], "range_without_RPBE": [0.6, 0.5, 0.4]}}, "backward": {"rev-vdW-DF2_zero_point_change_to_the_top_eV": -0.02, "rev-vdW-DF2_prefactor_over_the_top_at_300_°C_per_s": "1.4e+13", "log10_rate_constant_per_s": {"rev-vdW-DF2": [-0.7, 1.7, 3.5], "r²SCAN+rVV10": [-1.2, 1.3, 3.1], "optB88-vdW": [-1.1, 1.4, 3.2], "RPBE": [-1.3, 1.2, 3.0], "range": [0.6, 0.5, 0.5], "range_without_RPBE": [0.5, 0.4, 0.4]}}}, "in_rev-vdW-DF2": {"apart": {"CCCHO*": "C to 3 Mo; C to 2 Mo (×2); O to 2 Mo", "HCO*": "C to 3 Mo; O to 2 Mo", "C2*": "C to 3 Mo (×2)"}, "along_the_path": {"before": {"eV_against_the_top_on_the_structures_mesh": -0.72, "parting_C2–C3_Å": 1.45, "bonded": "C to 3 Mo (×3); O to 3 Mo"}, "top": {"eV_against_the_top_on_the_structures_mesh": 0.0, "parting_C2–C3_Å": 2.04, "bonded": "C to 3 Mo (×3); O to 3 Mo"}, "after": {"eV_against_the_top_on_the_structures_mesh": -0.71, "parting_C2–C3_Å": 2.98, "bonded": "C to 3 Mo (×3); O to 2 Mo"}}, "at_the_top": {"bonds_to_the_slab_Å": {"C1–Mo(s)": [2.06, 2.22, 2.22], "C2–Mo(s)": [2.15, 2.21, 2.32], "C3–Mo(s)": [2.21, 2.29, 2.52], "O5–Mo(s)": [2.19, 2.3, 2.3]}, "own_bonds_Å": {"C1–C2": 1.35, "C3–H4": 1.1, "C3–O5": 1.39}, "bader_charge_e": -2.24, "bader_charges_e": {"C1": -0.72, "C2": -0.61, "C3": 0.11, "H4": 0.09, "O5": -1.11}, "work_function_eV": {"clean": 4.84, "with_it": 4.76}, "d_band_centre_of_the_bonded_atoms_when_clean_eV": -0.21, "largest_move_of_a_slab_atom_Å": 0.2, "wavenumbers_cm-1": "291i 145 209 278 319 403 415 453 494 531 821 927 1201 1330 2982", "structure_Å": "C1 0.00 0.00 1.39; C2 -1.14 0.72 1.50; C3 -0.82 2.73 1.66; H4 -0.52 2.65 2.72; O5 -2.02 3.41 1.54; Mo(s) 1.33 -0.91 0.11; Mo(s) 0.39 1.75 0.09; Mo(s) -1.51 -0.88 0.03; Mo(s) -2.51 1.65 0.14; Mo(s) -0.52 4.32 0.05; Mo(s) -3.35 4.31 0.05"}}, "run_times": ["a search for a fragment's poses with the learned potential PET-MAD (69 atoms): 179 s on 16 vCPUs (AMD EPYC).", "a search for a step's saddles with the learned potential PET-MAD (69 atoms): 745 s on 16 vCPUs (AMD EPYC).", "rev-vdW-DF2 search for a saddle and its ends in our DFT code, with the learned potential PET-MAD choosing the steps (69 atoms): 800 s on 16 vCPUs (AMD EPYC).", "rev-vdW-DF2 relaxation of a slab in our DFT code (64 atoms): 29 s on 16 vCPUs (AMD EPYC).", "rev-vdW-DF2 single point on a slab in our DFT code, with a search for lower electronic states, 3 runs (64 to 69 atoms): 19 to 463 s each on 16 vCPUs (AMD EPYC).", "r²SCAN+rVV10 single point on a slab in our DFT code, with a search for lower electronic states, 2 runs (64 to 69 atoms): 123 to 259 s each on 16 vCPUs (AMD EPYC).", "optB88-vdW single point on a slab in our DFT code, with a search for lower electronic states, 2 runs (64 to 69 atoms): 37 to 66 s each on 16 vCPUs (AMD EPYC).", "RPBE single point on a slab in our DFT code, with a search for lower electronic states, 2 runs (64 to 69 atoms): 32 to 59 s each on 16 vCPUs (AMD EPYC).", "searches for saddles and their ends with a learned potential, and not DFT (69 atoms): 18 s on one shared H100.", "rev-vdW-DF2 force constants of an adsorbate by finite differences in our DFT code (69 atoms): 575 s on 16 vCPUs (AMD EPYC)."]}